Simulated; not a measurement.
{"formula": "Cu2ZnSnS4", "space_group": "I-42m", "property": "elastic stiffness", "method": {"name": "r²SCAN, from the stresses under strains of about 1% with the atoms relaxed, at 0 K", "program": "dft", "known_error": "In our tests of r²SCAN on semiconductors and insulators without moments, the bulk modulus was typically 6% from the measured one (167 crystals), and the shear modulus 4%, mostly too high (57)."}, "notes": ["The constants are the independent ones, in Voigt's notation, with x along a and y in the plane of a and b.", "The first three moduli are a polycrystal's, as Hill's means of Reuss's and Voigt's bounds, and they give the sound speeds and the Debye temperature. The hydrostatic bulk modulus is a single crystal's, in the limit of zero pressure. The minimum conductivity is Cahill's estimate of what vibrations alone would carry in the same solid fully disordered, at high temperature, and isn't the crystal's.", "An elastically stable crystal can still have unstable vibrations.", "The values leave out spin–orbit coupling.", "The remaining notes are on the crystal's structure and ground state.", "The ground state's two gaps alone don't show whether spin–orbit coupling has inverted the bands.", "r²SCAN puts Cu's and Ag's filled d levels too high, so such a compound's gap is typically 0.6 to 1.1 eV too narrow, and can close."], "values": {"bulk_modulus_GPa": 77.4, "shear_modulus_GPa": 31.9, "young_modulus_GPa": 84.1, "poisson_ratio": 0.32, "elastically_stable": true, "elastic_constants_GPa": {"C11": 103, "C12": 66.3, "C13": 63.8, "C33": 103, "C44": 44.0, "C66": 46.8}, "density_g_per_cm3": 4.6, "hydrostatic_bulk_modulus_GPa": 77.4, "bulk_modulus_bounds_GPa": [77.4, 77.4], "shear_modulus_bounds_GPa": [29.1, 34.6], "universal_anisotropy_index": 0.94, "bulk_over_shear_modulus": 2.43, "young_moduli_along_x_y_z_GPa": [51.8, 51.8, 55.2], "linear_compressibilities_along_x_y_z_per_TPa": [4.25, 4.25, 4.43], "longitudinal_sound_speed_km_per_s": 5.1, "transverse_sound_speed_km_per_s": 2.63, "mean_sound_speed_km_per_s": 2.95, "debye_temperature_K": 324, "minimum_lattice_thermal_conductivity_W_per_m_K": 0.79}, "measured": ["Measured on Cu2ZnSnS4 (I-4): Debye temperature 302 K (single crystal, calorimetric, heat capacity below 7 K).", "Measured on Cu2ZnSnS4 (ordered kesterite, I-4): bulk modulus 74 GPa (300 K, high-pressure powder XRD).", "Measured: density 4.54 g/cm³ (kesterite, powder, measured density, not X-ray, direct density measurement).", "Measured: density 4.567 g/cm³ (kesterite, powder, X-ray density, X-ray diffraction)."], "structure": {"cell": {"a": 5.404, "c": 10.857}, "sites": [["Cu", "4d", 0, 0.5, 0.25], ["Zn", "2a", 0, 0, 0], ["Sn", "2b", 0, 0, 0.5], ["S", "8i", 0.2425, 0.2425, 0.1328]], "relaxed_in": "r²SCAN", "starting_structure": "a calculated one from the Materials Project"}, "ground_state": {"method": "r²SCAN", "program": "dft", "energy_above_hull_meV_per_atom": 5, "magnetic_order": "none"}, "run_times": {"this_property": ["r²SCAN relaxation in a fixed cell for the elastic constants, 4 runs (8 atoms, 13×13×13 k-mesh): from 70 s (5 steps) to 2.4 min (6 steps) on 16 vCPUs (AMD EPYC), summing to 7.1 min."]}}